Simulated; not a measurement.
{"title": "Selective deposition: Mo(cht)(CO)₃ [tricarbonyl(cycloheptatriene)molybdenum] on a layer of the inhibitor SiMe₃(NMe₂) [(dimethylamino)trimethylsilane] on bare W(110)", "layer": {"each_molecule_binds_by": "SiMe₃(NMe₂) → SiC₅H₁₄N* + ½ H₂", "molecules_in_the_full_cell": 3, "molecules_per_nm2": 2.0, "note": "The layer is taken as given here, whether or not it would form and last at a process's temperature."}, "notation": "A star marks what is bound to the surface, and an inhibitor's group is written as its formula in square brackets.", "series": [{"series": "Selective deposition: Mo(cht)(CO)₃ [tricarbonyl(cycloheptatriene)molybdenum] on a layer of SiMe₃(NMe₂) [(dimethylamino)trimethylsilane] on each surface", "what_changes": "the surface"}, {"series": "Selective deposition: each precursor on a layer of SiMe₃(NMe₂) [(dimethylamino)trimethylsilane] on bare W(110)", "what_changes": "the precursor"}, {"series": "Selective deposition: Mo(cht)(CO)₃ [tricarbonyl(cycloheptatriene)molybdenum] on a layer of each inhibitor on bare W(110)", "what_changes": "the inhibitor"}], "method": {"slab": "The slab was cut from the bulk crystal, with 4 atomic layers. The lowest 2 are held at the bulk's places. Its pattern was then repeated in a wider cell. Learned potentials proposed the layer's packing. For this record DFT relaxed all but the 42 held atoms of the slab's 147 (W₈₄Si₃C₁₅H₄₂N₃), in a periodic cell of 12.94 by 12.94 Å at 118° (1.48 nm²) that is 30 Å high. Those atoms and that height are the full layer's.", "dft": "Plane-wave PAW DFT, with a cutoff of 540 eV (around which the plane waves fade out), a 2×2 mesh of k-points shifted from Γ by 0.5 and 0.5 of a step, Gaussian smearing of 0.2 eV and a dipole correction. Each gas is one molecule in a box, at the same cutoff. Structures were converged on r²SCAN+rVV10's own forces, to 0.05 eV/Å, or at worst 0.1, unless a doubt says otherwise, by our optimiser, in which a learned potential only chooses the next point. Each energy is then a single point with a search for lower electronic states, magnetic ones included. The values in optB88-vdW and rev-vdW-DF2 are such single points on r²SCAN+rVV10's structures, and not those methods' own minima or saddles.", "search": "The structures were proposed by the potential PET-MAD (PET-MAD-S 1.6, learned from r²SCAN without spin), with D3(BJ) added. For binding, the whole precursor was dropped on the layer from up to 32 starts, and the lowest were briefly annealed with the layer. A reaction's own start counts as bound too, unless the potential's way in to it has a hump that would hinder it. A lower start behind such a hump is noted, or listed as a reaction if it binds by over 1.8 eV. Each search's energies count from the lowest, in DFT, of a few forms of the layer alone, among them any lower one that it had itself made. These reactions were searched, unless a note says otherwise: the sort that is fastest on the clean face and up to two others, at the roomiest places that the layer leaves, and the likeliest of a few sorts of attack on the inhibitor. For each, the precursor was lowered into the layer from up to 32 starts, held with its bonds half made, and annealed. The lowest structures were climbed to saddles, or scanned along those bonds. Where the top was low, the precursor was also drawn back out by stages, to look for a higher point on its way in. DFT then converged the best path's top and its products, but didn't follow the path between them. A saddle has a negative curvature in DFT along the reacting bonds, and may have soft unstable motions besides. Where none was reached, the top is a structure that springs held, without the springs' energy, which can lie above or below the true saddle. Where the way in has a top too, the values are for the one whose free energy at 500 K is estimated to be higher, and each rate takes whichever is higher by its own method and temperature. A second learned potential also annealed some of the best structures, and its structure is used where DFT found that clearly lower. A lower pose or path, or another reaction altogether, may exist.", "states": "All of these are r²SCAN+rVV10's, unless a key names another method. An atom's number is its place in the cell, and a bonded neighbour is any atom within about 1.3 times the sum of the covalent radii, which at a saddle can be a mere contact. Energies count from the surface before the step, with any arriving gas far away. The dipole is the whole cell's, and is positive where its positive end is on top. The room above a site is the mean distance to the inhibitors' nearest heavy atom from points 1.5, 3 and 4.5 Å above it, each counted up to 6 Å. Positions are those of the precursor and the atoms that hold it, with the vacuum along +z.", "rates": "Rates are by transition-state theory, from each named method's energies on r²SCAN+rVV10's structures, with a value for each temperature. The spread is the range of the methods' logarithms. rev-vdW-DF2 and optB88-vdW are close kin, so their agreement shows little. Gases are ideal, with their translation, rigid rotation, symmetry number and spin. Estimated vibrations come from a rule of ours, which turns a gas's rigid motions into soft vibrations and is fitted to calculated ones, so their prefactors are only typical ones. On 919 calculated states, most of them outside that fit, it misses the free energy's thermal part by 12% on average (about 13-fold in a rate at 280 °C), and by far more with bulky ligands, so it's shifted to match a like calculated state where there is one. For a bulky precursor that is bonded or reacting on an insulator's layer, that shift instead comes from fits of ours to how tightly its structure is held, made on about 4,000 calculated states. With each face left out in turn, they miss those states' thermal part by 5% on average (about threefold in a rate at 250 °C). They're less sure in the most crowded states, and at a top that is no saddle. On a conductor's layer the same fits are used, and are less sure, since they were made on insulators. They're corrected there by half of their mean miss on the clean face, for that precursor or else for others. Every site is taken to cover 0.2 nm², to match the calculated one, to ignore its neighbours and to trap each molecule that strikes it while it's empty. Desorption follows from that by detailed balance. “At once” marks a constant over kT/h, about 10¹³ s⁻¹, where this theory fails and no spread is given. A reaction's rate is how fast an unreacted site is converted for good, if that were its only reaction. A product can fall back until its by-product leaves, or until a further step uses it up, which is assumed to take a second. Only the time that a site spends unreacted is counted, so a rate can exceed that step's. An H atom that splits off an arriving molecule on a metal is assumed not to return. The rate includes the wait for a molecule, so it can't exceed the collisions, and methods that all reach that limit may still differ on the barrier. Tunnelling, other conformers and a weakly bound molecule's free gliding are left out, so the spread isn't the whole error. These are single steps on an ideal face, and not rates of growth."}, "known_errors": ["This method's transition states missed our check against measurements: r²SCAN+rVV10 put 18 of 19, mostly of small molecules on silicon and metals, lower against the gas than experiments do, and was off by 0.38 eV on average (76% of their mean size, or 3.7 decades in a rate at 250 °C), and rev-vdW-DF2 by 0.30 eV (59%). A second check judged r²SCAN+rVV10's mean errors by pass marks that we fixed beforehand. Its measurements are mostly of small molecules, and its desorptions mostly of weakly bound ones, near 200 K. The 55 free-energy barriers to desorption from metals were 22% off, mostly too high, which passes, but is no better than guessing one value for all (rev-vdW-DF2 was 30% off, mostly too low, and misses). Without Au and Ag r²SCAN+rVV10's error is 32%, which would miss. The 31 on bare oxides and graphite were 18% off, which passes (rev-vdW-DF2 was 29% off, and misses). The 20 prefactors of desorption were 1.5 decades off, mostly too high, which only just passes, but is no better than guessing one value for all. The 16 free-energy barriers to a first reaction on metals were 26% off, mostly too low, which misses (rev-vdW-DF2 was 26% off, mostly too low, and misses). The 14 free-energy barriers to a layer's decomposition on metals were 51% off, mostly too high, which misses, and is no better than guessing one value for all (rev-vdW-DF2 was 50% off, and misses). The worst was four times too high, in a perfect layer that left its fragments no free site, and 3 more layers gave no value. The 10 chances that a precursor reacts at a collision were 4.2 decades off, too high in 8, which misses, and is no better than guessing one value for all (rev-vdW-DF2 was 4.0 decades off, too high in 8, and misses). About half of those references are our estimates from the dose that saturates a face, whereas the calculation is for its best site. The 12 chances that H₂ or CH₄ reacts at a collision with a metal were 1.6 decades off, too high in 12, which passes (rev-vdW-DF2 was 1.0 decades off, too high in 10, and passes). The 43 full layers' densities were 27% off, which misses. On metals the outcome was right for 42 of 43 molecules that react on heating, and 18 of 27 that leave whole, which misses. Another 5 of its slowest cases hadn't ended. No rate was checked for a precursor of Mo, Ru or Hf, on a native oxide, or for any precursor on a layer.", "The layer is one packing in a small periodic cell, on an ideal slab, and a missing molecule repeats in every cell. A real layer has a range of gaps, and boundaries and dirt, and can spread aside to make room. A co-reactant can also change it, as by hydrolysing a silane's remaining ligands. So these numbers don't say whether a real film grows. No barrier in a layer has been checked against a measurement.", "Forty cases on layers were searched again, from another seed and with twice the effort. In r²SCAN+rVV10, 76 bound states moved by 0.06 eV on average (5% of the binding), and three were lower by 0.2 to 0.9 eV. 126 reactions' tops moved by 0.15 eV (13% of their mean distance from the gas's level): 12 were lower by 0.2 to 1.3 eV, and 14 higher by 0.2 to 1.0. So the fastest rate at 250 °C moved over a hundredfold on 17 of 75 faces. Both searches share their potentials and their rules for sites, and can miss the same path.", "Outside the rates, energies are electronic ones, extrapolated to no smearing, with no zero-point, thermal or entropy terms and no spin–orbit coupling. They hold for this slab and coverage, and the slab's size wasn't varied for this case.", "These are calculated steps on ideal slabs, and no forecast of whether or where a film grows, even where the methods agree. A rule that we built on such steps called 22 of 50 published cases of selective deposition rightly (44%), where always saying “no selectivity” gets 25."], "on_the_full_layer": {"the_layer_alone": {"room_above_the_roomiest_site_Å": 2.4, "work_function_eV": 2.84, "dipole_e_Å": 1.8}, "binding": {"value": {"quantity": "adsorption energy of the whole precursor, which is negative where it binds", "eV": {"r²SCAN+rVV10": -0.64, "optB88-vdW": -0.8, "rev-vdW-DF2": -0.54}, "agreement": "The slab's 3 methods with dispersion agree on the sign, and span 0.26 eV, or 41% of r²SCAN+rVV10's value."}, "held_by": "no bond or hydrogen bond, going by distances", "shortest_distances_Å": {"its C to an inhibitor's H": 2.54}, "height_of_its_Mo_above_the_undisturbed_layer's_highest_heavy_atom_Å": 2.0, "bader_charge_of_the_bound_molecule_e": -0.08}, "reactions": [{"sort": "scission of one of its C–H bonds", "equation": "Mo(cht)(CO)₃ → C₁₀H₇MoO₃* + H*, by C–H scission", "outcome": "DFT converged a saddle, which in the learned potential leads from the whole precursor to the products.", "doubts": ["Some of these results are doubtful; see the notes after them."], "values": [{"quantity": "energy of the saddle, from the layer and the gas apart", "eV": {"r²SCAN+rVV10": 0.79, "optB88-vdW": 0.94, "rev-vdW-DF2": 1.06}, "agreement": "The slab's 3 methods with dispersion agree on the sign, and span 0.27 eV, or 34% of r²SCAN+rVV10's value."}, {"quantity": "barrier, from the bound precursor to the saddle", "eV": {"r²SCAN+rVV10": 1.43, "optB88-vdW": 1.74, "rev-vdW-DF2": 1.6}, "agreement": "The slab's 3 methods with dispersion span 0.31 eV, or 22% of r²SCAN+rVV10's value."}, {"quantity": "that top less the same reaction's on the clean face, each from its own reactants apart, in its own cell and at its own best site, which needn't be the same one", "eV": {"r²SCAN+rVV10": 6.9, "optB88-vdW": 5.65, "rev-vdW-DF2": 6.31}, "agreement": "The slab's 3 methods with dispersion agree on the sign, and span 1.25 eV, or 18% of r²SCAN+rVV10's value."}, {"quantity": "reaction energy with all the products on the surface, from the layer and the gas apart", "eV": {"r²SCAN+rVV10": -0.23, "optB88-vdW": -0.13, "rev-vdW-DF2": 0.09}, "agreement": "The slab's 3 methods with dispersion disagree on the sign, and span 0.32 eV, or 139% of r²SCAN+rVV10's value."}], "states": [{"state": "the reaction's top", "energy_eV": 0.79, "lengths_Å": {"C150–H158": 1.5, "H158–W65": 1.82, "C150–W65": 2.19}, "height_of_its_Mo_above_the_undisturbed_layer's_highest_heavy_atom_Å": 0.8, "bonded_neighbours_Å": {"W65": "H158 1.82, C150 2.19, 10 W at 2.70 to 3.22", "C150": "C151 1.41, C149 1.50, W65 2.19", "H158": "W65 1.82"}, "bader_charges_e": {"W65": 0.33, "C150": -0.31, "H158": -0.16}, "work_function_eV": 4.36, "dipole_e_Å": 0.57}, {"state": "the products on the surface", "energy_eV": -0.23, "lengths_Å": {"C150–H158": 2.59, "H158–W65": 2.01, "C150–W65": 2.2}, "height_of_its_Mo_above_the_undisturbed_layer's_highest_heavy_atom_Å": 0.6, "bonded_neighbours_Å": {"W65": "H158 2.01, C150 2.20, 10 W at 2.71 to 3.24", "C150": "C151 1.40, C149 1.51, W65 2.20", "H158": "W71 1.88, W66 1.99, W65 2.01"}, "bader_charges_e": {"W65": 0.42, "C150": -0.42, "H158": -0.47}, "work_function_eV": 4.24, "dipole_e_Å": 0.66}], "positions_Å": {"the reaction's top": "W65 2.07 6.56 12.82; Mo148 1.99 6.48 18.25; C149 0.26 6.08 15.49; C150 1.64 6.08 14.91; C151 2.72 5.73 15.74; C152 2.85 4.82 16.83; C153 1.87 4.26 17.66; C154 0.54 4.75 17.74; C155 0.05 5.82 16.98; H156 -0.18 7.05 15.25; H157 -0.42 5.37 14.92; H158 1.84 7.47 14.38; H159 3.67 6.05 15.35; H160 3.87 4.48 17.02; H161 2.19 3.53 18.39; H162 -0.06 4.39 18.57; H163 -0.91 6.19 17.33; C164 3.84 7.06 18.61; O165 4.95 7.37 18.75; C166 1.86 6.00 20.11; O167 1.78 5.69 21.22; C168 1.27 8.20 18.89; O169 0.84 9.17 19.36"}, "notes_on_the_results": {"doubts": ["The search moved inhibitors by up to 2.6 Å across the face, and the energies include that. No barrier to those moves was calculated, so the layer may block more than this shows."]}}, {"sort": "scission of its Mo–CO bond", "equation": "Mo(cht)(CO)₃ → Mo(cht)(CO)₂* + CO*", "outcome": "Its products didn't keep their bonds as DFT relaxed them."}], "not_searched": ["No attack on the inhibitor was searched, since none of the usual sorts suits it and this precursor."], "rates": {"celsius": [150, 250, 350], "gas_pressure_Pa": 10, "log10_collisions_with_a_site_per_second": [4.2, 4.1, 4.1], "the_whole_molecule": {"vibrations": "estimated", "entropy_of_adsorption_J_per_mol_K_at_250_C_and_1_bar": -192, "desorption": {"log10_prefactor_per_second_at_250_C": 17.9, "arrhenius_activation_energy_eV_at_250_C": {"r²SCAN+rVV10": 0.53, "optB88-vdW": 0.69}, "log10_rate_constant_per_second": {"r²SCAN+rVV10": [11.6, 12.8, "at once"], "rev-vdW-DF2": [12.9, "at once", "at once"], "optB88-vdW": [9.7, 11.3, 12.4], "spread": [3.2, null, null]}}, "log10_share_of_sites_taken_if_it_did_not_react": {"r²SCAN+rVV10": [-7.4, -8.7, -9.5], "rev-vdW-DF2": [-8.7, -9.7, -10.4], "optB88-vdW": [-5.5, -7.2, -8.3], "spread": [3.2, 2.5, 2.1]}}, "reactions": [{"equation": "Mo(cht)(CO)₃ → C₁₀H₇MoO₃* + H*, by C–H scission", "note": "By r²SCAN+rVV10 at 150 °C its H could return within a second, so its rate holds only if that H is carried off.", "vibrations": "estimated", "over_its_transition_state_from_the_bound_molecule": {"log10_prefactor_per_second_at_250_C": 11.0, "arrhenius_activation_energy_eV_at_250_C": {"r²SCAN+rVV10": 1.19, "rev-vdW-DF2": 1.35, "optB88-vdW": 1.49}, "log10_rate_constant_per_second": {"r²SCAN+rVV10": [-3.2, -0.5, 1.4], "rev-vdW-DF2": [-5.1, -2.1, 0.0], "optB88-vdW": [-6.8, -3.4, -1.1], "spread": [3.6, 2.9, 2.5]}}, "log10_reverse_rate_constant_per_second": {"r²SCAN+rVV10": [0.5, 2.8, 4.3], "rev-vdW-DF2": [1.1, 3.2, 4.7], "optB88-vdW": [-0.1, 2.3, 4.0], "spread": [1.2, 0.9, 0.7]}, "log10_chance_that_a_colliding_molecule_reacts_before_it_leaves": {"r²SCAN+rVV10": [-14.8, -13.3, -12.3], "rev-vdW-DF2": [-18.0, -15.9, -14.5], "optB88-vdW": [-16.5, -14.7, -13.5], "spread": [3.2, 2.6, 2.2]}, "log10_rate_per_site_per_second": {"r²SCAN+rVV10": [-10.6, -9.2, -8.2], "rev-vdW-DF2": [-13.8, -11.8, -10.3], "optB88-vdW": [-12.3, -10.6, -9.4], "spread": [3.2, 2.6, 2.1]}}]}}, "on_the_layer_with_one_molecule_missing": {"the_layer_alone": {"room_above_the_roomiest_site_Å": 4.3, "work_function_eV": 3.25, "dipole_e_Å": 1.46}, "binding": {"doubts": ["Some of these results are doubtful; see the notes after them."], "value": {"quantity": "adsorption energy of the whole precursor, which is negative where it binds", "eV": {"r²SCAN+rVV10": -5.9, "optB88-vdW": -5.09, "rev-vdW-DF2": -5.24}, "agreement": "The slab's 3 methods with dispersion agree on the sign, and span 0.81 eV, or 14% of r²SCAN+rVV10's value."}, "held_by": "bonding of its C to the face's W, bonding of its Mo to the face's W and bonding of its O to the face's W", "shortest_distances_Å": {"its C to the face's W": 2.04, "its Mo to the face's W": 2.73}, "height_of_its_Mo_above_the_undisturbed_layer's_highest_heavy_atom_Å": -2.5, "bader_charge_of_the_bound_molecule_e": -3.29, "notes_on_the_results": {"doubts": ["It counts as whole here, but has taken so much charge from the surface that it has all but reacted."]}}, "reactions": [{"sort": "scission of one of its C–H bonds", "equation": "Mo(cht)(CO)₃ → C₁₀H₇MoO₃* + H*, by C–H scission, where the product has changes beyond this equation (1 CO parted from the Mo)", "outcome": "DFT converged a saddle. On the way in between the inhibitors, the potential found no hump that lay above both its own top of the reaction and a level 1.1 eV under the gas.", "doubts": ["Some of these results are doubtful; see the notes after them."], "values": [{"quantity": "energy of the saddle, from the layer and the gas apart", "eV": {"r²SCAN+rVV10": -5.27, "optB88-vdW": -4.21, "rev-vdW-DF2": -4.53}, "agreement": "The slab's 3 methods with dispersion agree on the sign, and span 1.06 eV, or 20% of r²SCAN+rVV10's value."}, {"quantity": "barrier, from the bound precursor to the saddle", "eV": {"r²SCAN+rVV10": 0.63, "optB88-vdW": 0.88, "rev-vdW-DF2": 0.71}, "agreement": "The slab's 3 methods with dispersion span 0.25 eV, or 40% of r²SCAN+rVV10's value."}, {"quantity": "that top less the same reaction's on the clean face, each from its own reactants apart, in its own cell and at its own best site, which needn't be the same one", "eV": {"r²SCAN+rVV10": 0.85, "optB88-vdW": 0.5, "rev-vdW-DF2": 0.72}, "agreement": "The slab's 3 methods with dispersion agree on the sign, and span 0.35 eV, or 41% of r²SCAN+rVV10's value."}, {"quantity": "reaction energy with all the products on the surface, from the layer and the gas apart", "eV": {"r²SCAN+rVV10": -6.29, "optB88-vdW": -5.12, "rev-vdW-DF2": -5.44}, "agreement": "The slab's 3 methods with dispersion agree on the sign, and span 1.17 eV, or 19% of r²SCAN+rVV10's value."}], "states": [{"state": "the reaction's top", "energy_eV": -5.27, "lengths_Å": {"C132–H140": 1.51, "H140–W68": 1.82, "C132–W68": 2.25}, "height_of_its_Mo_above_the_undisturbed_layer's_highest_heavy_atom_Å": -2.6, "bonded_neighbours_Å": {"W68": "H140 1.82, C132 2.25, 10 W at 2.67 to 3.21", "C132": "C131 1.46, C133 1.48, W68 2.25, W64 2.55, W84 2.65", "H140": "W68 1.82"}, "bader_charges_e": {"W68": 0.24, "C132": -0.41, "H140": -0.15}, "work_function_eV": 3.43, "dipole_e_Å": 1.32}, {"state": "the products on the surface", "energy_eV": -6.29, "lengths_Å": {"C132–H140": 2.68, "H140–W68": 1.88, "C132–W68": 2.24}, "height_of_its_Mo_above_the_undisturbed_layer's_highest_heavy_atom_Å": -2.7, "bonded_neighbours_Å": {"W68": "H140 1.88, C132 2.24, 10 W at 2.68 to 3.26", "C132": "C131 1.46, C133 1.49, W68 2.24, W84 2.49, W64 2.50", "H140": "W73 1.86, W68 1.88"}, "bader_charges_e": {"W68": 0.43, "C132": -0.57, "H140": -0.46}, "work_function_eV": 3.42, "dipole_e_Å": 1.33}], "positions_Å": {"the reaction's top": "W64 2.31 3.84 12.73; W65 2.14 6.53 12.68; W68 5.03 2.14 12.66; W69 4.83 5.00 12.58; W80 0.00 -0.02 12.70; W81 -0.27 2.76 12.77; W83 2.72 -1.62 12.78; W84 2.56 1.13 12.66; Mo127 1.09 1.65 14.84; C128 1.55 4.65 15.91; C129 1.44 3.26 16.48; C130 2.43 2.25 16.60; C131 3.29 1.84 15.57; C132 3.77 2.65 14.46; C133 3.64 4.13 14.41; C134 2.43 4.90 14.70; H135 0.54 5.01 15.70; H136 1.92 5.31 16.72; H137 0.70 3.23 17.27; H138 2.33 1.56 17.44; H139 3.79 0.88 15.70; H140 5.27 2.64 14.39; H141 4.63 4.67 14.54; H142 2.71 5.99 14.70; C143 0.13 0.38 16.02; O144 -0.39 -0.43 16.67; C145 1.66 -0.24 14.21; O146 2.28 -1.28 14.76; C147 -1.03 3.14 14.59; O148 -1.47 3.38 15.67"}, "notes_on_the_results": {"doubts": ["Its saddle wasn't followed down to the reactants and the products.", "Bonds that the equation doesn't show have changed in the reaction's top (Mo127–C147 parted), and its energy includes that.", "Bonds that the equation doesn't show have changed in the products on the surface (Mo127–C147 parted), and its energy includes that."]}}], "not_searched": ["No further reaction was searched, since in the learned potential the precursor reacts freely with the face itself."], "note_on_the_rates": "The bound precursor hardly leaves at these temperatures, so its metal is taken up however slowly it then reacts.", "rates": {"celsius": [150, 250, 350], "gas_pressure_Pa": 10, "log10_collisions_with_a_site_per_second": [4.2, 4.1, 4.1], "the_whole_molecule": {"vibrations": "estimated", "entropy_of_adsorption_J_per_mol_K_at_250_C_and_1_bar": -259, "desorption": {"log10_prefactor_per_second_at_250_C": 21.5, "arrhenius_activation_energy_eV_at_250_C": {"r²SCAN+rVV10": 5.9, "rev-vdW-DF2": 5.24, "optB88-vdW": 5.09}, "log10_rate_constant_per_second": {"r²SCAN+rVV10": [-48.8, -35.4, -26.2], "rev-vdW-DF2": [-41.0, -29.0, -20.9], "optB88-vdW": [-39.2, -27.6, -19.7], "spread": [9.6, 7.8, 6.5]}}, "log10_share_of_sites_taken_if_it_did_not_react": {"r²SCAN+rVV10": [0.0, 0.0, 0.0], "rev-vdW-DF2": [0.0, 0.0, 0.0], "optB88-vdW": [0.0, 0.0, 0.0], "spread": [0.0, 0.0, 0.0]}}, "reactions": [{"equation": "Mo(cht)(CO)₃ → C₁₀H₇MoO₃* + H*, by C–H scission, where the product has changes beyond this equation (1 CO parted from the Mo)", "vibrations": "estimated", "over_its_transition_state_from_the_bound_molecule": {"log10_prefactor_per_second_at_250_C": 13.2, "arrhenius_activation_energy_eV_at_250_C": {"r²SCAN+rVV10": 0.5, "rev-vdW-DF2": 0.58, "optB88-vdW": 0.74}, "log10_rate_constant_per_second": {"r²SCAN+rVV10": [7.3, 8.4, 9.2], "rev-vdW-DF2": [6.3, 7.6, 8.5], "optB88-vdW": [4.4, 6.0, 7.2], "spread": [2.9, 2.4, 2.0]}}, "log10_reverse_rate_constant_per_second": {"r²SCAN+rVV10": [0.8, 3.1, 4.6], "rev-vdW-DF2": [2.1, 4.1, 5.5], "optB88-vdW": [2.2, 4.2, 5.5], "spread": [1.4, 1.1, 0.9]}, "log10_chance_that_a_colliding_molecule_reacts_before_it_leaves": {"r²SCAN+rVV10": [0.0, 0.0, 0.0], "rev-vdW-DF2": [0.0, 0.0, 0.0], "optB88-vdW": [0.0, 0.0, 0.0], "spread": [0.0, 0.0, 0.0]}, "log10_rate_per_site_per_second": {"r²SCAN+rVV10": [4.2, 4.1, 4.1], "rev-vdW-DF2": [4.2, 4.1, 4.1], "optB88-vdW": [4.0, 4.1, 4.1], "spread": [0.2, 0.0, 0.0]}}]}}, "run_times": ["annealing of the layer with the learned potential PET-MAD and D3(BJ), 2 runs (126 to 147 atoms): 424 to 437 s each on 16 vCPUs (AMD EPYC).", "search for the precursor's poses on the layer with the learned potential PET-MAD and D3(BJ), 2 runs (148 to 169 atoms): 793 to 932 s each on 16 vCPUs (AMD EPYC).", "search for the precursor's reaction in the layer with the learned potential PET-MAD and D3(BJ), 3 runs (148 to 169 atoms): 2,828 to 5,631 s each on 16 vCPUs (AMD EPYC).", "r²SCAN+rVV10 relaxation of a molecule in the DFT code, with the learned potential PET-MAD choosing the steps (22 atoms): 38 s on 16 vCPUs (AMD EPYC).", "r²SCAN+rVV10 single point of a molecule in the DFT code, with a search for lower electronic states (22 atoms): 77 s on 16 vCPUs (AMD EPYC).", "r²SCAN+rVV10 relaxation, with the learned potential PET-MAD choosing the steps, 11 runs (126 to 169 atoms): 66 to 2,340 s each on 16 vCPUs (AMD EPYC, Intel Xeon).", "anneals by molecular dynamics, and relaxations with a learned potential, and not DFT, 5 runs (148 to 169 atoms): 123 to 184 s each on one shared H100.", "r²SCAN+rVV10 single point, with a search for lower electronic states, 8 runs (126 to 169 atoms): 1,259 to 3,932 s each on 16 vCPUs (AMD EPYC, Intel Xeon).", "r²SCAN+rVV10 search for a saddle in the DFT code, with the learned potential PET-MAD choosing the steps, 3 runs (148 to 169 atoms): 536 to 1,673 s each on 16 vCPUs (AMD EPYC, Intel Xeon).", "rev-vdW-DF2 single point, with a search for lower electronic states, 8 runs (126 to 169 atoms): 394 to 1,872 s each on 16 vCPUs (AMD EPYC, Intel Xeon).", "optB88-vdW single point, with a search for lower electronic states, 8 runs (126 to 169 atoms): 408 to 2,242 s each on 16 vCPUs (AMD EPYC, Intel Xeon).", "rev-vdW-DF2 single point of a molecule in the DFT code, with a search for lower electronic states (22 atoms): 23 s on 16 vCPUs (AMD EPYC).", "optB88-vdW single point of a molecule in the DFT code, with a search for lower electronic states (22 atoms): 21 s on 16 vCPUs (AMD EPYC)."]}